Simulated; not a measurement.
{"formula": "Ce2Te3Se", "space_group": "Pma2", "property": "a calculation that gave no result", "of": {"calculation": "relaxation and ground state"}, "method": {"name": "r²SCAN+rVV10", "program": "dft"}, "structure": {"cell": {"a": 9.013, "b": 4.489, "c": 9.099}, "sites": [["Ce", "2a", 0, 0, 0], ["Ce", "2c", 0.25, 0.4755, 0.4365], ["Te", "2b", 0, 0.5, 0.7167], ["Te", "2c", 0.25, 0.4981, 0.085], ["Te", "2c", 0.25, 0.9711, 0.7163], ["Se", "2a", 0, 0, 0.351]], "relaxed_in": null, "starting_structure": "a calculated one from the Open Quantum Materials Database"}, "notes_on_the_results": {"notes": ["It was stopped before it finished."]}, "run_times": {"relaxation_and_ground_state": ["The learned potential PET-MAD, first guess at the structure, which DFT may not use (12 atoms): 10 s on 4 vCPUs (Intel Xeon).", "r²SCAN+rVV10 single point, 2 runs (12 atoms, spin-polarised): 8.0 min (24 k-points) and 16 min (45 k-points) on 4 vCPUs (Intel Xeon).", "r²SCAN+rVV10 single point, 16 runs (spin-polarised): from 1.8 min (12 atoms, 90 k-points, light settings) to 37 min (24 atoms, 48 k-points, light settings) on 16 vCPUs, summing to 2.9 h.", "r²SCAN+rVV10 single point (24 atoms, 128 k-points, spin-polarised): 45 min on 32 vCPUs (Intel Xeon).", "r²SCAN+rVV10 relaxation, with its SCF unconverged, 5 runs (spin-polarised): from 6.5 min (12 atoms, 108 k-points) to 21 min (12 atoms, 256 k-points) on 16 vCPUs, summing to 62 min.", "r²SCAN+rVV10 relaxation, 4 runs (12 atoms, spin-polarised): from 8.1 min (108 k-points, 5 steps) to 19 min (270 k-points, 4 steps) on 16 vCPUs, summing to 64 min.", "r²SCAN+rVV10 relaxation, 2 runs (12 atoms, 256 k-points, spin-polarised, 8 steps): 29 to 39 min each on 32 vCPUs (Intel Xeon).", "r²SCAN+rVV10 single point (12 atoms, 90 k-points, light settings): 30 s on 4 vCPUs (Intel Xeon).", "r²SCAN+rVV10 single point (12 atoms, 90 k-points, spin-polarised, light settings): 53 s on 16 vCPUs (AMD EPYC).", "r²SCAN+rVV10 single point, with its SCF unconverged (24 atoms, 128 k-points, spin-polarised): 14 min on 16 vCPUs (AMD EPYC).", "r²SCAN+rVV10 relaxation, unfinished (24 atoms, 128 k-points, spin-polarised): 5.0 h on 32 vCPUs (Intel Xeon).", "Together these used 306 vCPU-hours."]}}